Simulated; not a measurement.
{"formula": "BaAg4Se3", "space_group": "Cmcm", "property": "relaxed structure and formation energy", "method": {"name": "r²SCAN", "program": "dft", "known_error": "On compounds other than oxides and halides in our tests, it missed measured formation enthalpies by 0.06 eV per atom and volumes by 1.6% on average. Its competing phases and elements may have used one too. Put on one zero, their energies agreed within 0.13 meV per atom in nine of ten, but about one magnetic run in fifty ended in another state."}, "notes": ["A learned potential took the relaxation's first steps, and DFT finished it. No distortion of lower symmetry was looked for, except any that an order of spins or orbitals brings, so the crystal may be unstable against one.", "The hull is built from a list of measured and predicted phases of these elements, in the same method. Most of those were relaxed by a learned potential and then loosely by DFT, which in a few left the potential's cell as it was.", "In our tests the cohesive energies of 22 transition metals missed by 0.4 eV per atom on average, and a compound carries its elements' errors in proportion.", "A label such as Ag1 counts that element's sites, in the structure's order.", "The formation energy is relative to fcc Ag, bcc Ba and trigonal Se.", "Our list of phases has no other structure of this formula, so none was compared.", "r²SCAN puts Cu's and Ag's filled d levels too high, so such a compound's gap is typically 0.6 to 1.1 eV too narrow, and can close."], "caution": "Some of these results are doubtful; see the notes after them.", "structure": {"cell": {"a": 4.488, "b": 15.261, "c": 11.316}, "sites": [["Ag", "8f", 0, -0.0016, 0.1264], ["Ag", "8f", 0, 0.4035, 0.01], ["Ba", "4c", 0, 0.754, 0.25], ["Se", "4c", 0, 0.4244, 0.25], ["Se", "8f", 0, 0.1638, 0.0625]], "relaxed_in": "r²SCAN", "before_relaxation": {"source": "a calculated one, made by putting other elements into a structure from the Materials Project or the Crystallography Open Database and relaxing it with the learned potential PET-OMat", "space_group": "Cmcm", "cell": {"a": 4.516, "b": 15.549, "c": 11.291}, "sites": [["Ag", "8f", 0, 0.0032, 0.1262], ["Ag", "8f", 0, 0.4034, 0.008], ["Ba", "4c", 0, 0.7593, 0.25], ["Se", "4c", 0, 0.4277, 0.25], ["Se", "8f", 0, 0.166, 0.0594]]}}, "values": {"formation_energy_eV_per_atom": -0.698, "energy_above_hull_meV_per_atom": 13, "cohesive_energy_eV_per_atom": 3.34, "band_gap_eV": 0.44, "gap_is_direct": true, "least_direct_gap_eV": 0.44, "density_g_per_cm3": 6.9, "volume_Å3_per_atom": 24.22, "magnetic_order": "none", "dimensions_of_bonding": 3, "is_polar": false, "nearest_neighbours_Å": {"Ag–Se": 2.6, "Ba–Se": 3.38}, "neighbours": {"Ag1": "4 Se (1 at 2.63, 2 at 2.87 and 1 at 3.27 Å) and 6 Ag at 2.80 to 3.11 Å [AgSe₄ tetrahedron, uneven bonds, angles 91 to 123°]", "Ag2": "3 Se (2 at 2.60 and 1 at 2.73 Å) and 5 Ag (1 at 2.95, 2 at 2.98 and 2 at 3.11 Å)", "Ba": "8 Se (4 at 3.38, 2 at 3.44 and 2 at 3.75 Å)", "Se1": "6 Ag (2 at 2.73 and 4 at 2.87 Å) and 2 Ba at 3.44 Å", "Se2": "4 Ag (2 at 2.60, 1 at 2.63 and 1 at 3.27 Å) and 3 Ba (2 at 3.38 and 1 at 3.75 Å)"}, "shortest_distances_of_other_pairs_Å": {"Ag–Ba": 3.8}, "lowest_mixture_of_other_formulas": [{"formula": "BaAg8Se5", "space_group": "P2_1/m", "share_of_atoms": 0.583, "formation_energy_eV_per_atom": -0.467, "structure_is_by_analogy": true}, {"formula": "BaAg2Se2", "space_group": "Pnma", "share_of_atoms": 0.417, "formation_energy_eV_per_atom": -1.051, "structure_is_by_analogy": true}], "energy_above_that_mixture_meV_per_atom": 13}, "notes_on_the_results": {"notes": ["With a gap as narrow as this crystal's, r²SCAN can put the wrong valley lowest, as it does in Ge.", "Through its 4 Se, Ag1 shares a face with 1 Ba, edges with 4 Ag, and corners with 8 Ag (Ag–Se–Ag 73 to 134°) and 7 Ba. Through its 3 Se, Ag2 shares edges with 2 Ag and 3 Ba, and corners with 7 Ag (Ag–Se–Ag 73 to 167°) and 2 Ba. Through its 8 Se, Ba shares faces with 2 Ag and 2 Ba, edges with 6 Ag and 4 Ba, and corners with 18 Ag.", "No moments survive from a start with parallel spins.", "The band gap is direct, at Γ."]}, "run_times": {"relaxation_and_ground_state": ["The learned potential PET-MAD, first guess at the structure, which DFT may not use (16 atoms): 14 s on 4 vCPUs (Intel Xeon).", "r²SCAN single point, 2 runs (16 atoms): 29 s (24 k-points, spin-polarised) and 33 s (120 k-points) on 4 vCPUs (AMD EPYC).", "r²SCAN single point (16 atoms, 160 k-points): 17 s on 16 vCPUs (AMD EPYC).", "r²SCAN relaxation (16 atoms, 81 k-points, 6 steps): 18 s on 16 vCPUs (AMD EPYC).", "r²SCAN single point with band energies (16 atoms, 81 k-points, bands at 82 k-points): 26 s on 16 vCPUs (AMD EPYC).", "r²SCAN single point with band energies (16 atoms, 81 k-points, bands at 4 k-points): 28 s on 4 vCPUs (AMD EPYC).", "Together these used 23 vCPU-minutes."]}}